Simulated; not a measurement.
{"formula": "Sr2Ca2Mg3", "space_group": "Cmmm", "property": "electric field gradients and quadrupole couplings", "method": {"name": "r²SCAN", "program": "dft", "known_error": "In our tests on 74 crystals, 83 quadrupole couplings of various elements lay typically 10% from the measured ones, and within 25% four times in five, though small ones can be far off."}, "notes": ["The gradients are for atoms at rest. Vzz is the tensor's principal value of largest size. A coupling is the size of eQVzz/h, for the isotope's tabulated quadrupole moment Q (Stone, IAEA, INDC(NDS)-0833, 2021). A site's number counts its element's sites in the structure's order."], "caution": "Some of these results are doubtful; see the notes after them.", "values": {"sites": {"Sr": {"Vzz_1e21_V_per_m2": 2.01, "asymmetry": 0.44, "isotope": "87Sr", "quadrupole_coupling_size_MHz": 14.8, "highest_NQR_line_MHz": 2.43}, "Ca": {"Vzz_1e21_V_per_m2": -0.73, "asymmetry": 0.67, "isotope": "43Ca", "quadrupole_coupling_size_MHz": 0.716, "highest_NQR_line_MHz": 0.146}, "Mg1": {"Vzz_1e21_V_per_m2": 0.02}, "Mg2": {"Vzz_1e21_V_per_m2": -0.14, "asymmetry": 0.66, "Vzz_axis": "along a", "isotope": "25Mg", "quadrupole_coupling_size_MHz": 0.698, "highest_NQR_line_MHz": 0.195}}}, "structure": {"cell": {"a": 4.126, "b": 31.962, "c": 3.913}, "sites": [["Sr", "4i", 0, 0.0691, 0], ["Ca", "4i", 0, 0.199, 0], ["Mg", "2c", 0.5, 0, 0.5], ["Mg", "4j", 0, 0.3614, 0.5]], "relaxed_in": "r²SCAN", "starting_structure": "a calculated one from the Alexandria database"}, "ground_state": {"method": "r²SCAN", "program": "dft", "energy_above_hull_meV_per_atom": 91, "magnetic_order": "none"}, "notes_on_the_results": {"notes": ["At Mg1, a coarser mesh of k-points changes the gradient by 192%.", "At Mg2, a coarser mesh of k-points changes the gradient by 7%.", "At Sr and Ca, a coarser mesh of k-points may change the gradient by up to a quarter, or by 0.04 × 10²¹ V/m² where it is small.", "At Mg1 the asymmetry comes out as 0.44, with Vzz along a, and 25Mg's coupling and highest NQR line as 0.094 and 0.027 MHz. Only Vzz is given as a value, and it shows only that the gradient is near zero, since in a metal so small a one may be mostly the k-mesh's noise."]}, "run_times": {"this_property": ["r²SCAN single point with electric field gradients, 2 runs (7 atoms): 9 s (704 k-points) and 19 s (1,632 k-points) on 16 vCPUs (AMD EPYC)."]}}